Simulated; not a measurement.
{"formula": "Cs2W2O7", "space_group": "P2_1/c", "property": "relaxed structure and formation energy", "method": {"name": "r²SCAN", "program": "our DFT code", "known_error": "On oxides and halides in our tests, it missed measured formation enthalpies by 0.07 eV per atom and volumes by 1% on average. Its competing phases and elements may have used any of our builds. Put on one zero, their energies agreed within 0.13 meV per atom in nine of ten, but about one magnetic run in fifty ended in another state."}, "notes": ["A learned potential took the relaxation's first steps, and DFT finished it. No distortion of lower symmetry was looked for, except any that an order of spins or orbitals brings, so the crystal may be unstable against one.", "The values with spin–orbit coupling rest on a further run, with no atom moved. All the others leave it out. In our tests on six compounds, our DFT code and VASP differed by 0.01 eV per atom on average in the coupling's effect on the formation energy.", "The hull is built from a list of measured and predicted phases of these elements, in the same method. Most of those were relaxed by a learned potential and then loosely by DFT, which in a few left the potential's cell as it was.", "In our tests the cohesive energies of 22 transition metals missed by 0.4 eV per atom on average, and a compound carries its elements' errors in proportion.", "A label such as O1 counts that element's sites, in the structure's order.", "The formation energy is relative to bcc Cs, bcc W and O₂ molecules.", "In a wide-gap oxide of Ti, V, Nb, Ta, Mo or W, the gap in r²SCAN is typically 0 to 15% below the measured edge of absorption, by our tests."], "structure": {"cell": {"a": 4.033, "b": 15.299, "c": 6.077, "beta": 90.42}, "sites": [["Cs", "4e", 0.485, 0.1734, 0.1813], ["W", "4e", 0.0661, 0.5563, 0.7836], ["O", "2a", 0, 0, 0], ["O", "4e", 0.009, 0.5712, 0.0874], ["O", "4e", 0.0049, 0.6663, 0.7037], ["O", "4e", 0.4942, 0.0494, 0.7235]], "relaxed_in": "r²SCAN", "before_relaxation": {"source": "a guess, made by putting other elements into another crystal's structure, and relaxing or resizing it with learned potentials", "space_group": "P2_1/c", "cell": {"a": 3.925, "b": 15.392, "c": 6.144, "beta": 90.17}, "sites": [["Cs", "4e", 0.4821, 0.1745, 0.1764], ["W", "4e", 0.0546, 0.5555, 0.7833], ["O", "2a", 0, 0, 0], ["O", "4e", 0.0057, 0.5715, 0.0849], ["O", "4e", 0.0068, 0.6654, 0.704], ["O", "4e", 0.4904, 0.0475, 0.7264]]}}, "values": {"formation_energy_eV_per_atom": -2.382, "energy_above_hull_meV_per_atom": 12, "cohesive_energy_eV_per_atom": 5.76, "band_gap_eV": 3.14, "gap_is_direct": false, "least_direct_gap_eV": 3.57, "density_g_per_cm3": 6.6, "volume_Å3_per_atom": 17.04, "magnetic_order": "none", "formation_energy_with_spin_orbit_eV_per_atom": -2.371, "band_gap_with_spin_orbit_eV": 3.1, "least_direct_gap_with_spin_orbit_eV": 3.52, "dimensions_of_bonding": 3, "is_polar": false, "nearest_neighbours_Å": {"W–O": 1.77, "Cs–O": 2.9}, "neighbours": {"Cs": "10 O at 2.90 to 3.55 Å [1 more O at 3.80 Å]", "W": "6 O at 1.77 to 2.26 Å [WO₆ octahedron, uneven bonds, angles 74 to 101°]", "O1": "2 W at 1.94 Å (180° apart)", "O2": "2 W at 1.88 and 2.13 Å (106° apart) and 2 Cs at 2.90 and 2.92 Å", "O3": "1 W at 1.77 Å and 4 Cs at 3.05 to 3.27 Å", "O4": "2 W at 1.78 and 2.26 Å (173° apart) and 2 Cs at 3.37 and 3.46 Å"}, "shortest_distances_of_other_pairs_Å": {"W–W": 3.19, "Cs–W": 3.81, "Cs–Cs": 3.84}, "lowest_mixture_of_other_formulas": [{"formula": "Cs6W11O36", "space_group": "R-3c", "share_of_atoms": 0.602, "formation_energy_eV_per_atom": -2.405}, {"formula": "Cs2WO4", "space_group": "Pnma", "share_of_atoms": 0.398, "formation_energy_eV_per_atom": -2.377, "structure_is_from": "the Materials Project"}], "energy_above_that_mixture_meV_per_atom": 12}, "notes_on_the_results": {"notes": ["Through its 6 O, W shares an edge with 1 W, and corners with 3 W (W–O–W 173 to 180°). That count leaves out Cs.", "Another structure of this formula, one built by analogy with a form of Na₂W₂O₇, in space group Cmc2_1, lies 20 meV per atom above the crystal.", "The relaxed crystal is itself among the listed phases, one built by analogy with a form of Rb₂W₂O₇.", "No moments survive from a start with parallel spins.", "The band gap is indirect, from the zone-boundary point k = (0.5, 0.5, −0.5) to the zone-boundary point k = (0, 0.5, 0.5). The least direct gap lies at the zone-boundary point k = (0, 0, 0.5). Here k is in the reciprocal axes of the conventional cell."]}, "run_times": {"relaxation_and_ground_state": ["The learned potential PET-MAD, first guess at the structure, which DFT may not use (22 atoms): 13 s on 4 vCPUs (Intel Xeon).", "Our DFT code, r²SCAN single point, 2 runs (22 atoms): 14 s (16 k-points) and 41 s (24 k-points, spin-polarised) on 4 vCPUs (Intel Xeon).", "Our DFT code, r²SCAN single point (22 atoms, 100 k-points): 5 s on 16 vCPUs (AMD EPYC).", "Our DFT code, r²SCAN relaxation (22 atoms, 24 k-points, 6 steps): 6 s on 16 vCPUs (AMD EPYC).", "Our DFT code, r²SCAN single point with band energies, 3 runs (22 atoms, 24 k-points): from 4 s (bands at 25 k-points) to 17 s (bands at 78 k-points) on 16 vCPUs, summing to 36 s.", "Our DFT code, r²SCAN+SOC single point with band energies (22 atoms, 16 k-points, bands at 11 k-points): 8 s on 16 vCPUs (AMD EPYC).", "Together these used 19 vCPU-minutes."]}}